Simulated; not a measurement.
{"formula": "SrIrGa5", "space_group": "P4/mmm", "property": "plasma frequency and Fermi velocity", "method": {"name": "r²SCAN", "program": "The DFT code and BoltzTraP2 26.3.1", "known_error": "In our tests on 28 metals, its plasma frequencies missed the measured ones by 13% in the median and were mostly too high, most of all in the magnets Fe and FeSn, at 1.7 and 2.6 times the measured."}, "notes": ["BoltzTraP2 interpolated the bands from 2400 irreducible k-points. The sums over the Fermi surface are at 300 K, without spin–orbit coupling. The plasma frequency is Drude's, unscreened. All electrons are taken to have one mean free path λ, which isn't calculated. Correlations that make electrons heavier are left out."], "structure": {"cell": {"a": 4.415, "c": 7.008}, "sites": [["Sr", "1a", 0, 0, 0], ["Ir", "1b", 0, 0, 0.5], ["Ga", "1c", 0.5, 0.5, 0], ["Ga", "4i", 0, 0.5, 0.3116]], "relaxed_in": "r²SCAN", "starting_structure": "a calculated one from the Alexandria database"}, "values": {"plasma_frequency_eV": 4.94, "rms_fermi_velocity_1e5_m_per_s": 7.85, "resistivity_times_mean_free_path_1e-16_ohm_m2": 16.5, "lowest_plasma_frequency_eV": 4.56, "highest_plasma_frequency_eV": 5.12, "resistivity_times_mean_free_path_along_best_axis_1e-16_ohm_m2": 15.1, "resistivity_times_mean_free_path_along_worst_axis_1e-16_ohm_m2": 20.1}, "ground_state": {"method": "r²SCAN", "program": "dft", "energy_above_hull_meV_per_atom": 125, "magnetic_order": "none"}, "notes_on_the_results": {"notes": ["The plasma frequency is 5.12 eV in the ab plane and 4.56 along c, with a root mean square of 4.94. On their own k-mesh, these sums have 0.30 states per eV and atom at the Fermi level.", "The resistivity times λ is 15.1 × 10⁻¹⁶ Ω m² in the ab plane and 20.1 along c, with a harmonic mean of 16.5."]}, "run_times": {"this_property": ["r²SCAN single point with band energies, 2 runs (7 atoms, 384 k-points): 18 s (bands at 147 k-points) and 25 s (bands at 65 k-points) on 4 vCPUs (Intel Xeon).", "r²SCAN single point with band energies, 7 runs (7 atoms, 384 k-points): from 5 s (bands at 360 k-points) to 27 s (bands at 2,400 k-points) on 16 vCPUs, summing to 92 s.", "BoltzTraP2, band interpolation and Boltzmann transport, 5 runs (7 atoms, 4 bands): from 7 s (65 irreducible k-points) to 48 s (2,400 irreducible k-points) on 4 vCPUs (AMD EPYC), summing to 84 s.", "Together these used 33 vCPU-minutes."]}}